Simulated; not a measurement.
{"formula": "TlAlV2O8", "space_group": "C2/m", "property": "effective masses", "method": {"name": "r²SCAN without spin–orbit coupling or phonons, as the bare bands' conductivity masses, averaged over each edge's carriers at 300 K", "program": "The DFT code and BoltzTraP2 26.3.1", "known_error": "In our tests against HSE06 with spin–orbit coupling, r²SCAN's mean masses were 8% off for the electrons of 12 semiconductors and 13% off for the holes of nine, which were mostly too light."}, "notes": ["A carrier's mass is the harmonic mean over directions.", "The distance to the next band is the least at one k-point, among the states within 0.1 eV of the edge.", "Coordinates of k are in the reciprocal axes of the conventional cell.", "The remaining notes are on the crystal's structure and ground state.", "In our tests on thirteen oxides of pentavalent V, the gap in r²SCAN was from 13% narrower than the measured one to 30% wider, and more often wider."], "structure": {"cell": {"a": 8.366, "b": 5.608, "c": 6.435, "beta": 90.09}, "sites": [["Tl", "2a", 0, 0, 0], ["Al", "2c", 0, 0, 0.5], ["V", "4i", 0.3582, 0, 0.2691], ["O", "4i", 0.2213, 0, 0.4533], ["O", "4i", 0.2666, 0, 0.0393], ["O", "8j", 0.0254, 0.236, 0.7135]], "relaxed_in": "r²SCAN", "starting_structure": "a calculated one, made by putting other elements into a structure from the Materials Project or the Crystallography Open Database and relaxing it with the learned potential PET-OMat"}, "values": {"electron_mass_mₑ": 2.5, "electron_masses_by_direction_mₑ": {"at 3° from the normal to the ab plane": 1.5, "along b": 3.1, "at 3° from a": 4.5}, "electron_density_of_states_mass_mₑ": 4.0, "effective_density_of_conduction_states_at_300_K_per_cm3": 2e+20, "conduction_bottom_at": "near k = (0, 0.53, 0)", "distance_to_the_next_conduction_band_eV": 1.05, "hole_mass_mₑ": 1.5, "hole_masses_by_direction_mₑ": {"at 18° from the normal to the ab plane": 1.2, "along b": 1.2, "at 18° from a": 2.8}, "hole_density_of_states_mass_mₑ": 1.6, "effective_density_of_valence_states_at_300_K_per_cm3": 4.9e+19, "valence_top_at": "zone-boundary point k = (1, 0, 0)", "distance_to_the_next_valence_band_eV": 0.31}, "ground_state": {"method": "r²SCAN", "program": "dft", "energy_above_hull_meV_per_atom": 0, "magnetic_order": "none"}, "run_times": {"this_property": ["r²SCAN single point with band energies, 2 runs (12 atoms, 60 k-points): 7 s (bands at 1 k-point) and 14 s (bands at 93 k-points) on 4 vCPUs (Intel Xeon).", "r²SCAN single point with band energies, 4 runs (12 atoms, 60 k-points): from 7 s (bands at 300 k-points) to 13 s (bands at 320 k-points) on 16 vCPUs, summing to 36 s.", "BoltzTraP2, band interpolation and Boltzmann transport (12 atoms, 3 bands, 613 irreducible k-points): 9 s on 4 vCPUs (AMD EPYC).", "Together these used 12 vCPU-minutes."]}}